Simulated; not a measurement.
{"formula": "FeGaF5", "space_group": "Immm", "property": "lattice thermal conductivity", "of": {"temperature_K": 300}, "method": {"name": "harmonic phonons by finite displacements in r²SCAN+U", "program": "Our DFT code for the forces and phonopy 4.13 for the interpolation, with our own scripts for the force constants and sums", "known_error": "In our tests of r²SCAN, 11 of 136 crystals with a measured structure had an imaginary mode, and in 7 crystals whose lowest mode was at 20i to 73i cm⁻¹, VASP's lay within 9 cm⁻¹ of it."}, "notes": ["Its magnetic state has less symmetry than its space group, as has any distortion that comes with it, which can split modes, and where it makes two kinds of one named point, the softer is listed.", "Wavevectors q are in the reciprocal axes of the conventional cell.", "The remaining notes are on the crystal's structure and ground state.", "In our tests on five chlorides and bromides, the gap in r²SCAN with a U was up to 1.5 eV too narrow. We have tested no fluoride, whose gap may be several eV too narrow.", "r²SCAN+U can choose the wrong magnetic order, or give one to a crystal that really has none."], "caution": "Some of these results are doubtful; see the notes after them.", "values": {"conductivity_W_per_m_K": null}, "structure": {"cell": {"a": 3.707, "b": 6.289, "c": 7.632}, "sites": [["Fe", "2a", 0, 0, 0], ["Ga", "2c", 0.5, 0.5, 0], ["F", "2d", 0.5, 0, 0.5], ["F", "4h", 0, 0.3004, 0.5], ["F", "4i", 0, 0, 0.2535]], "relaxed_in": "r²SCAN+U (U = 2.5 eV on Fe)", "starting_structure": "a calculated one from the Alexandria database"}, "ground_state": {"method": "r²SCAN+U", "program": "our DFT code", "energy_above_hull_meV_per_atom": 27, "magnetic_order": "antiferromagnetic"}, "notes_on_the_results": {"notes": ["No conductivity was calculated, since the Boltzmann equation needs every phonon to be real.", "There are imaginary modes at 4 of the 6 wavevectors that were calculated. The lowest calculated mode is 62i cm⁻¹ at q = (1/2, 1/2, 0). It has 100% of its kinetic energy on F. F moves furthest. So the crystal would distort at 0 K, unless zero-point motion prevents it. Heat can make such a structure stable, which harmonic phonons can't show."]}, "run_times": {"this_property": ["Our DFT code, r²SCAN+U single point (14 atoms, 96 k-points, spin-polarised): 26 s on 4 vCPUs (AMD EPYC).", "Our DFT code, r²SCAN+U single point, 70 runs (spin-polarised): from 10 s (14 atoms, 96 k-points) to 53 s (28 atoms, 48 k-points) on 16 vCPUs (AMD EPYC), summing to 31 min.", "Our DFT code, PBEsol+U single point, 4 runs (14 atoms, spin-polarised): from 6 s (32 k-points, light settings) to 12 s (63 k-points) on 4 vCPUs (AMD EPYC), summing to 34 s.", "Our DFT code, PBEsol+U single point (14 atoms, 243 k-points, spin-polarised): 9 s on 16 vCPUs (AMD EPYC).", "Our DFT code, PBEsol+U search for the lowest filling of the orbitals, 2 runs (14 atoms, 18 k-points, spin-polarised, light settings): 5 to 19 s each on 4 vCPUs (AMD EPYC).", "Our DFT code, PBEsol+U relaxation (14 atoms, 63 k-points, spin-polarised, 6 steps): 11 s on 16 vCPUs (AMD EPYC).", "Our DFT code, PBEsol+U single point with band energies, 2 runs (14 atoms, 243 k-points, spin-polarised): 11 s (bands at 5 k-points) and 12 s (bands at 89 k-points) on 16 vCPUs (AMD EPYC).", "Our DFT code, PBEsol+U DFPT permittivity and Born charges with their ground state (14 atoms, 100 k-points, further k-points of its own for the field's response, spin-polarised): 23 s on 16 vCPUs (AMD EPYC).", "phonopy, phonon spectrum and thermal properties from given force constants (7 atoms): 4 s on 4 vCPUs (Intel Xeon).", "phonopy, phonon density of states from given force constants (7 atoms): 2 s on 4 vCPUs (Intel Xeon).", "Together these used 8.7 vCPU-hours."]}}